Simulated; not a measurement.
{"formula": "Sr3Mg3Ga8", "space_group": "Immm", "property": "plasma frequency and Fermi velocity", "method": {"name": "r²SCAN", "program": "The DFT code and BoltzTraP2 26.3.1", "known_error": "In our tests on 28 metals, its plasma frequencies missed the measured ones by 13% in the median and were mostly too high, most of all in the magnets Fe and FeSn, at 1.7 and 2.6 times the measured."}, "notes": ["BoltzTraP2 interpolated the bands from 5940 irreducible k-points. The sums over the Fermi surface are at 300 K, without spin–orbit coupling. The plasma frequency is Drude's, unscreened. All electrons are taken to have one mean free path λ, which isn't calculated. Correlations that make electrons heavier are left out."], "values": {"plasma_frequency_eV": 3.8, "rms_fermi_velocity_1e5_m_per_s": 6.8, "resistivity_times_mean_free_path_1e-16_ohm_m2": 24.6, "lowest_plasma_frequency_eV": 2.87, "highest_plasma_frequency_eV": 4.48, "resistivity_times_mean_free_path_along_best_axis_1e-16_ohm_m2": 19.6, "resistivity_times_mean_free_path_along_worst_axis_1e-16_ohm_m2": 38.3}, "structure": {"cell": {"a": 4.479, "b": 10.025, "c": 13.777}, "sites": [["Sr", "2a", 0, 0, 0], ["Sr", "4i", 0, 0, 0.2998], ["Mg", "2d", 0.5, 0, 0.5], ["Mg", "4h", 0, 0.2072, 0.5], ["Ga", "8l", 0, 0.273, 0.1484], ["Ga", "8l", 0, 0.3675, 0.3352]], "relaxed_in": "r²SCAN", "starting_structure": "a calculated one from the Alexandria database"}, "ground_state": {"method": "r²SCAN", "program": "dft", "energy_above_hull_meV_per_atom": 32, "magnetic_order": "none"}, "notes_on_the_results": {"notes": ["The plasma frequency is 4.48 eV along c, 3.88 along a and 2.87 along b, with a root mean square of 3.80. On their own k-mesh, these sums have 0.26 states per eV and atom at the Fermi level.", "The resistivity times λ is 19.6 × 10⁻¹⁶ Ω m² along c, 22.3 along a and 38.3 along b, with a harmonic mean of 24.6."]}, "run_times": {"this_property": ["r²SCAN single point with band energies, 13 runs (14 atoms, 135 k-points): from 15 s (bands at 54 k-points) to 2.6 min (bands at 1,980 k-points) on 16 vCPUs, summing to 15 min.", "BoltzTraP2, band interpolation and Boltzmann transport, 5 runs (14 atoms, 6 bands): from 3 s (54 irreducible k-points) to 19 s (2,022 irreducible k-points) on 4 vCPUs (Intel Xeon), summing to 36 s.", "BoltzTraP2, band interpolation and Boltzmann transport (14 atoms, 6 bands, 5,940 irreducible k-points): 1.7 min on 32 vCPUs (AMD EPYC).", "Together these used 5.0 vCPU-hours."]}}